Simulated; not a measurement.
{"formula": "SrSn3Br8", "space_group": "R-3m", "property": "electric field gradients and quadrupole couplings", "method": {"name": "r²SCAN+rVV10", "program": "dft", "known_error": "In our tests on 74 crystals, 83 quadrupole couplings of various elements lay typically 10% from the measured ones, and within 25% four times in five, though small ones can be far off."}, "notes": ["The gradients are for atoms at rest. Vzz is the tensor's principal value of largest size. A coupling is the size of eQVzz/h, for the isotope's tabulated quadrupole moment Q (Stone, IAEA, INDC(NDS)-0833, 2021). A site's number counts its element's sites in the structure's order.", "Spin–orbit coupling is left out, which can move the gradients at and beside Sn. In our tests it moved some heavy elements' by next to nothing, and Bi's in Bi₂Se₃ by over half.", "The remaining notes are on the crystal's structure and ground state.", "The gap of a halide in r²SCAN+rVV10 is typically 25 to 35% too narrow, by our tests."], "structure": {"cell": {"a": 8.805, "c": 18.485}, "sites": [["Sr", "3a", 0, 0, 0], ["Sn", "9e", 0.5, 0, 0], ["Br", "6c", 0, 0, 0.2455], ["Br", "18h", 0.1642, 0.8358, 0.58]], "relaxed_in": "r²SCAN+rVV10", "starting_structure": "a calculated one from the Alexandria database"}, "values": {"sites": {"Sr": {"Vzz_1e21_V_per_m2": 2.42, "asymmetry": 0.0, "isotope": "87Sr", "quadrupole_coupling_size_MHz": 17.8, "highest_NQR_line_MHz": 2.97}, "Sn": {"Vzz_1e21_V_per_m2": 2.75, "asymmetry": 0.11}, "Br1": {"Vzz_1e21_V_per_m2": -2.8, "asymmetry": 0.0, "Vzz_axis": "along c", "isotope": "79Br", "quadrupole_coupling_size_MHz": 20.9, "highest_NQR_line_MHz": 10.5}, "Br2": {"Vzz_1e21_V_per_m2": -8.99, "asymmetry": 0.4, "Vzz_axis": "towards a neighbouring Sr", "isotope": "79Br", "quadrupole_coupling_size_MHz": 67.1, "highest_NQR_line_MHz": 34.4}}}, "ground_state": {"method": "r²SCAN+rVV10", "program": "dft", "energy_above_hull_meV_per_atom": 52, "magnetic_order": "none"}, "notes_on_the_results": {"notes": ["By Löwdin's projections, Br1's p orbital along the axis of Vzz holds 1.81 electrons, and the two across it 1.77 each on average; Br2's p orbital along the axis of Vzz holds 1.86 electrons, and the two across it 1.75 each on average. These counts move charge from anions to cations, so they compare only between sites with like neighbours, and to about 0.03 electron. In our tests an imbalance of under 0.2 electron followed the gradient poorly."]}, "run_times": {"this_property": ["r²SCAN+rVV10 single point with electric field gradients (12 atoms, 98 k-points): 11 s on 4 vCPUs (AMD EPYC).", "r²SCAN+rVV10 single point (12 atoms, 98 k-points): 31 s on 4 vCPUs (Intel Xeon).", "Together these used 2.8 vCPU-minutes."]}}